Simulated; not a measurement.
{"subject": "Segregation of C in place of Si to the coincidence interface of tetragonal MoSi2(110) with TiN(001)", "series": ["Guests in place of Si at the coincidence interface of tetragonal MoSi2(110) with TiN(001), in which the guest changes", "C in place of Si at the interfaces of MoSi2 (C11b), in which the other material or the faces that meet changes"], "method": "Plane-wave PAW r²SCAN, at a cutoff of 510 eV, with no spin–orbit coupling, zero-point energy or entropy. The periodic cell has 204 sites and one guest for every 1.06 nm² of the interface, 9.0 Å from its images. Its size is fixed, and its second interface, whose atoms are held, is 13.7 Å away across the MoSi2. The learned potential PET-MAD proposed forms at the interface from 59 starts. r²SCAN relaxed 7 of those forms, mostly the likeliest to be lowest. The perfect crystal, in a cell of 81 sites, was searched likewise. Throughout, the perfect crystal included, the guest replaces one Si atom. It may prefer another sort of site, which isn't compared here. A guest beside a vacancy wasn't tried, and a large one may lie lower there. Nor was it tried on the sites of the TiN or inside that, where it may lie lower. Relaxations ran to 0.015 eV/Å, looser than the program's default, on 4 k-points with a Gaussian smearing of 0.25 eV. Each energy is a single point on 22 k-points, at a smearing of 0.15 eV, with a search for lower electronic states, extrapolated to no smearing. In those the program solves a few k-points and interpolates to the rest, which isn't its default, and the search's trials take a coarser mesh. The other cells' meshes are about as dense. The other methods are such single points on r²SCAN's lowest structures, scaled to their own volume of MoSi2: PBEsol (480 eV, lengths × 0.9978) and RPBE (480 eV, lengths × 1.0101). Neighbours are an element's atoms up to 1.25 times as far as its nearest. A segregation energy is a form's energy less that of the guest's lowest form in the perfect crystal, so a negative one means that the interface binds it. The perfect crystal's lowest form was also relaxed in r²SCAN in a cell of 432 sites. That changes its lowest energy by -0.02 eV in r²SCAN, -0.01 eV in PBEsol and -0.01 eV in RPBE, and the segregation energies count from there. Whether the guest would dissolve or precipitate isn't tested.", "known_errors": "In our tests on 6 cases at interfaces, twice the area moved the lowest segregation energy by 0.04 eV on average (8% of the mean size, and at most 0.11 eV), and the change in the work of separation by 0.07 eV on average (8% of the mean size, and at most 0.18 eV). Harder searches on other potentials found a form over 0.05 eV lower, in the bulk or at the interface, in none of 20 random cases, and on the faces in 4 of 20. None of those tests had a compound wire or SiO2. In MoSi2 and WSi2 a defect's energy can converge slowly with the cell's size. So a weak binding's sign may differ at a lower coverage. ", "lab_check": "Too few measurements could be compared to pass or fail our segregation energies at interfaces. Against the only one, a loosely measured enthalpy at Al's interface with Al₂O₃, r²SCAN bound the guest too weakly, by 57% of the measured size.", "clean_interface": {"method": "r²SCAN", "surface_cells_of_wire_and_partner": [6, 12], "angle_between_their_shortest_lattice_vectors_deg": 1.7, "wire_strain_percent": 0, "partner_principal_strains_percent": [2.7, -3.8], "wire_thickness_A": 13.7, "partner_thickness_A": 9.2, "wire_atoms_in_a_full_layer": 18, "wire_atoms_added_at_the_interface": 0, "wires_outer_layers": [{"atoms": 18, "spacing_from_the_partners_first_layer_A": 2.57}], "pairs_across_the_interface": {"Mo-N": {"shortest_A": 2.45, "within_2.7_A": {"pairs_per_nm2": 3.8, "mean_A": 2.54}}, "Mo-Ti": {"shortest_A": 2.78, "within_3.77_A": {"pairs_per_nm2": 16.9, "mean_A": 3.21}}, "Si-N": {"shortest_A": 2.71}, "Si-Ti": {"shortest_A": 2.65, "within_3.25_A": {"pairs_per_nm2": 18.8, "mean_A": 2.9}}}, "work_of_separation_J_m2": 1.18, "work_of_parting_one_layer_within_the_wire_J_m2": 3.23, "found_by": "learned potentials' searches over translations and the number of the wire's formula units, with the lowest forms relaxed in r²SCAN. The orientation and termination were chosen, and the interface was kept sharp."}, "in_the_perfect_crystal": [{"form": "in place of Si", "r²SCAN": {"site_without_the_guest": {"neighbours": "9 Si at a mean 2.88 Å and 5 Mo at a mean 2.60 Å", "Voronoi_volume_A3": 13.4}, "guest_off_that_site_A": 0.59, "guest_to_neighbours_A": {"Si": [2.06], "Mo": [2.32, 2.32, 2.32, 2.32]}, "guest_Voronoi_volume_A3": 12.5, "largest_move_of_the_host_A": 0.07, "guest_Bader_charge_e": -1.3}}], "at_the_interface": [{"form": "in place of Si, 1.3 Å from the plane", "such_places_per_nm2": 1.88, "r²SCAN": {"site_without_the_guest": {"neighbours": "4 Mo at a mean 2.55 Å, 5 Si at a mean 2.69 Å, 1 Ti at a mean 2.65 Å and 4 N at a mean 3.44 Å", "Voronoi_volume_A3": 13.7}, "guest_off_that_site_A": 1.0, "guest_to_neighbours_A": {"Si": [1.85], "Ti": [2.07], "Mo": [2.16, 2.2, 2.25]}, "guest_Voronoi_volume_A3": 11.3, "largest_move_of_the_host_A": 0.67, "guest_Bader_charge_e": -1.86, "segregation_energy_eV": -2.22}}, {"form": "in place of Si, 1.4 Å from the plane (the roomiest site)", "such_places_per_nm2": 1.88, "r²SCAN": {"site_without_the_guest": {"neighbours": "5 Si at a mean 2.73 Å, 4 Mo at a mean 2.64 Å, 2 Ti at a mean 2.93 Å and 3 N at a mean 3.30 Å", "Voronoi_volume_A3": 14.2}, "guest_off_that_site_A": 0.93, "guest_to_neighbours_A": {"Si": [1.88], "Mo": [2.13, 2.14, 2.24], "Ti": [2.31]}, "guest_Voronoi_volume_A3": 11.3, "largest_move_of_the_host_A": 0.86, "guest_Bader_charge_e": -1.8, "segregation_energy_eV": -1.57}}, {"form": "in place of Si, 1.1 Å from the plane", "such_places_per_nm2": 1.88, "r²SCAN": {"site_without_the_guest": {"neighbours": "4 Si at a mean 2.62 Å, 4 Mo at a mean 2.61 Å, 2 Ti at a mean 2.79 Å and 2 N at a mean 3.02 Å", "Voronoi_volume_A3": 13.6}, "guest_off_that_site_A": 1.17, "guest_to_neighbours_A": {"Si": [1.83], "Ti": [2.12], "Mo": [2.17, 2.36, 2.41]}, "guest_Voronoi_volume_A3": 12.5, "largest_move_of_the_host_A": 0.34, "guest_Bader_charge_e": -1.87, "segregation_energy_eV": -1.36}}, {"form": "in place of Si, 1.3 Å from the plane", "such_places_per_nm2": 1.88, "r²SCAN": {"site_without_the_guest": {"neighbours": "4 Si at a mean 2.59 Å, 4 Mo at a mean 2.66 Å, 1 N at a mean 2.71 Å and 3 Ti at a mean 3.23 Å", "Voronoi_volume_A3": 14.2}, "guest_off_that_site_A": 1.16, "guest_to_neighbours_A": {"Si": [1.89], "Mo": [2.04, 2.13, 2.27]}, "guest_Voronoi_volume_A3": 13.0, "largest_move_of_the_host_A": 0.74, "guest_Bader_charge_e": -1.69, "segregation_energy_eV": -1.31}}, {"form": "in place of Si, 1.1 Å from the plane", "such_places_per_nm2": 1.88, "r²SCAN": {"site_without_the_guest": {"neighbours": "6 Si at a mean 2.78 Å, 4 Mo at a mean 2.59 Å, 2 Ti at a mean 3.02 Å and 2 N at a mean 3.12 Å", "Voronoi_volume_A3": 14.0}, "guest_off_that_site_A": 1.06, "guest_to_neighbours_A": {"Si": [1.86], "Mo": [2.13, 2.22, 2.36], "Ti": [2.21]}, "guest_Voronoi_volume_A3": 12.4, "largest_move_of_the_host_A": 0.3, "guest_Bader_charge_e": -1.81, "segregation_energy_eV": -1.19}}, {"form": "in place of Si, 1.0 Å from the plane", "such_places_per_nm2": 1.88, "r²SCAN": {"site_without_the_guest": {"neighbours": "4 Mo at a mean 2.58 Å, 6 Si at a mean 2.80 Å, 1 N at a mean 2.74 Å and 3 Ti at a mean 3.19 Å", "Voronoi_volume_A3": 13.9}, "guest_off_that_site_A": 0.98, "guest_to_neighbours_A": {"Si": [1.86], "Mo": [2.17, 2.21, 2.52], "Ti": [2.43, 2.62]}, "guest_Voronoi_volume_A3": 12.4, "largest_move_of_the_host_A": 0.31, "guest_Bader_charge_e": -1.77, "segregation_energy_eV": -1.05}}, {"form": "in place of Si, 3.6 Å from the plane (the tightest site)", "such_places_per_nm2": 1.88, "r²SCAN": {"site_without_the_guest": {"neighbours": "5 Mo at a mean 2.59 Å and 8 Si at a mean 2.81 Å", "Voronoi_volume_A3": 13.2}, "guest_off_that_site_A": 0.85, "guest_to_neighbours_A": {"Si": [1.95], "Mo": [2.03, 2.17, 2.26, 2.37]}, "guest_Voronoi_volume_A3": 11.8, "largest_move_of_the_host_A": 0.21, "guest_Bader_charge_e": -1.48, "segregation_energy_eV": -0.45}}], "lowest_form": {"segregation_energy_eV": {"r²SCAN": -2.22, "PBEsol": -1.98, "RPBE": -2.04}, "agreement": "The methods agree on the sign. In r²SCAN, PBEsol and RPBE the interface binds the guest. They span 0.24 eV, or 11% of the largest."}, "cohesion": {"method": "The cell is parted between its two materials by 13 Å of vacuum, with a dipole correction, and relaxed. The change in the work of separation is the guest's energy on the faces less that in its lowest form at the interface (Rice and Wang's measure), so a positive one strengthens it and a negative one embrittles it. This is ideal brittle parting, with no plasticity, and it matters only as far as the guest gathers there. r²SCAN relaxed 5 of the potential's forms on the faces. The two materials stay joined at the cell's second interface.", "lab_check": "This sort missed its lab check, of the sign of a guest's effect on adhesion. With the guest in the lowest form that counted on either face, r²SCAN (in some cases r²SCAN+rVV10) had the right sign in 12 of 13 cases where it lowers a measured adhesion, and in 6 of 11 where it raises one (3 of 11 before we found values on oxides' faces unsound, and stopped counting them). With the guest kept on the wire's face those were 9 of 13 and 9 of 11. Most of the measurements are loose, and a bare face can be far more reactive than a real one.", "with_the_guest_on_the_face_of_the_wire": {"form": "in place of Si, in the outermost plane of the face of MoSi2", "r²SCAN": {"site_without_the_guest": {"neighbours": "4 Si at a mean 2.61 Å and 4 Mo at a mean 2.61 Å"}, "guest_off_that_site_A": 0.99, "guest_to_neighbours_A": {"Si": [1.85], "Mo": [2.11, 2.12, 2.3]}, "largest_move_of_the_host_A": 0.31, "guest_Bader_charge_e": -1.7, "change_in_work_function_eV": 0.06, "segregation_energy_eV": -1.58}, "change_in_work_of_separation_eV_per_guest": {"r²SCAN": 0.64, "PBEsol": 0.64, "RPBE": 0.49}, "at_this_coverage": {"r²SCAN": {"J_m2": 0.1, "percent_of_the_clean_work": 8.2}}, "agreement": "The methods agree on the sign. In r²SCAN, PBEsol and RPBE it raises the work of separation of the interface. They span 0.15 eV, or 23% of the largest."}, "with_the_guest_on_the_face_of_the_other_material": {"form": "1.1 Å beyond the outermost plane of the face of TiN, with one Si site left empty on the other face", "r²SCAN": {"site_without_the_guest": {"neighbours": "4 Si at a mean 2.61 Å and 4 Mo at a mean 2.61 Å"}, "guest_to_neighbours_A": {"N": [1.32]}, "largest_move_of_the_host_A": 0.22, "guest_Bader_charge_e": -0.18, "change_in_work_function_eV": 0.55, "segregation_energy_eV": -0.44}, "change_in_work_of_separation_eV_per_guest": {"r²SCAN": 1.78, "PBEsol": 2.1, "RPBE": 1.77}, "at_this_coverage": {"r²SCAN": {"J_m2": 0.27, "percent_of_the_clean_work": 22.8}}, "agreement": "The methods agree on the sign. In r²SCAN, PBEsol and RPBE it raises the work of this parting, which isn't the easiest. They span 0.33 eV, or 16% of the largest."}}, "structure": {"about": "The lowest form at the interface, relaxed in r²SCAN, in Å, from the guest outwards. The interface is normal to z.", "cell": [[9.035, 0.0, 0.0], [-2.291, 11.755, 0.0], [0.0, 0.0, 22.87]], "atoms": "C 0.00 0.00 0.00; Si 1.59 0.95 -0.08; Ti -0.81 -0.32 1.88; Mo -0.73 2.03 -0.15; Mo 1.36 -1.73 0.05; Mo 0.34 0.11 -2.22; N 0.83 1.12 2.65; Si -2.94 0.70 -0.05; N 0.64 -1.76 2.43; Si -1.93 -1.19 -2.15; Si -0.78 -3.17 -0.14; Si -1.92 1.44 -2.26; Si 0.34 -2.45 -2.25; Ti 2.25 -0.31 2.59; Si 0.34 2.76 -2.25; Mo -3.03 -1.90 0.14; Si 2.59 -1.17 -2.22; N -2.18 1.05 2.69; Ti -0.57 2.61 2.58; Si 2.63 1.45 -2.25; Si 1.51 3.47 0.09; Si 3.77 -0.57 0.02; N -2.43 -1.83 2.40; Ti -1.09 -3.37 2.42; Mo 3.80 2.00 0.05; Ti 2.43 2.61 2.68; Si -3.01 3.41 0.08; Si -0.80 -0.51 -4.48; Ti -3.83 -0.34 2.51; Si 1.45 -4.39 -0.03; Ti 2.12 -3.30 2.47; Si -0.78 4.61 0.07; Mo -4.19 0.11 -2.22; Si 3.66 -3.03 0.04; N 3.84 1.19 2.57; Si 1.44 0.79 -4.50; Mo -1.94 -3.77 -2.26; N -0.78 -0.38 4.78; N 3.64 -1.83 2.69; Ti 0.77 1.07 4.72; N 0.96 4.03 2.72; Mo -1.92 4.05 -2.23; Ti 0.60 -1.83 4.62; Mo -0.80 2.09 -4.49; Mo 1.46 -1.82 -4.49; Mo 2.60 -3.75 -2.21; Ti -3.60 2.56 2.64; N 2.23 -0.37 4.68; N -2.02 4.04 2.74; Mo 2.60 4.05 -2.21; Ti -2.15 1.07 4.72; Si -2.97 -4.49 0.00; N -0.60 2.56 4.71; N 0.45 -4.72 2.68; Si -4.19 2.74 -2.17; Si -3.08 0.77 -4.50; Si -0.81 -3.13 -4.50; Ti -2.36 -1.81 4.72; Si 0.35 -5.11 -2.25; Mo -3.06 -1.82 -4.48; Mo -0.76 -5.72 -0.10; N -0.97 -3.28 4.68; Si 0.34 5.38 -2.17; Si 1.46 3.41 -4.49; Si 3.73 -0.52 -4.50; N 2.42 2.57 4.71; Si 4.87 -2.48 -2.21; N -3.79 -0.37 4.69; N 2.04 -3.28 4.68; N -2.60 -4.79 2.69; Ti -0.47 5.54 2.51; Mo 3.71 2.09 -4.49; Ti 3.66 -1.84 4.66; Ti 3.85 1.10 4.74; Ti 0.97 4.04 4.76; Si -3.06 3.41 -4.48; Ti 4.97 -3.37 2.37; N -3.59 2.57 4.72; Si 1.48 -4.42 -4.50; N 3.45 -4.86 2.55; Ti -2.00 4.05 4.72; Si -0.82 4.70 -4.48; Si 3.71 -3.13 -4.50; Ti 2.59 5.49 2.69; Ti 0.44 -4.74 4.70; Mo 0.32 0.12 -6.75; Mo 3.75 -5.66 0.07; Ti -3.48 5.44 2.59; N -5.01 4.05 2.69; Ti -0.75 -0.39 6.94; Si -3.05 -4.43 -4.50; N 0.83 1.10 6.88; Si -5.31 4.70 0.11; Si -1.96 -1.18 -6.75; Ti -2.53 -4.71 4.72; Si -4.19 5.36 -2.21; Si -1.95 1.45 -6.76; N 0.65 -1.83 6.92; Si 0.33 -2.46 -6.76; Ti 2.24 -0.39 6.84; N -0.43 5.53 4.71; Si 0.29 2.74 -6.75; N -2.17 1.09 6.91; Mo -0.79 -5.74 -4.49; Si 2.57 -1.17 -6.76; Ti -0.59 2.59 6.86; Si 4.85 -5.09 -2.20; Si 2.57 1.45 -6.76; N -2.36 -1.82 6.91; Ti 3.44 -4.77 4.74; N 5.06 -3.29 4.68; Ti 2.43 2.57 6.82; N 2.59 5.52 4.72; Ti -0.96 -3.28 6.92; Ti -3.78 -0.38 6.87; Ti 2.06 -3.28 6.87; N 3.86 1.11 6.86; Mo -4.21 0.13 -6.76; Mo -1.94 -3.77 -6.75; N 3.66 -1.83 6.86; Ti -5.01 4.06 4.77; N -3.43 5.54 4.71; N 1.01 4.06 6.87; Mo -1.96 4.05 -6.73; Ti -3.55 2.60 6.86; Mo 2.58 -3.77 -6.76; Mo 3.73 -5.73 -4.47; N -2.00 4.05 6.88; Mo 2.56 4.06 -6.74; N 0.47 -4.74 6.90; Si -5.34 4.70 -4.48; Si -4.23 2.74 -6.75; Si 0.32 -5.09 -6.76; Si 0.32 5.37 -6.75; Si 4.84 -2.47 -6.75; N -2.55 -4.75 6.88; Ti -0.46 5.51 6.88; N 3.47 -4.76 6.86; Si -0.82 -0.49 -9.01; N -0.67 -0.32 9.09; Ti 0.91 1.19 9.00; Ti 5.08 -3.25 6.86; Ti 2.60 5.53 6.82; N 2.32 -0.33 8.88; Si 1.40 0.80 -9.06; Mo -0.84 2.07 -8.98; N -0.57 2.59 8.87; Ti -2.12 1.07 9.02; Mo 1.44 -1.81 -9.04; Ti 0.81 -1.72 9.16; N -5.01 4.05 6.88; Ti -3.39 5.52 6.87; Si -0.83 -3.15 -9.01; N 2.44 2.60 8.90; Si -4.21 5.37 -6.75; Si -3.12 0.78 -9.06; Ti -2.50 -1.93 9.16; Mo -3.10 -1.84 -9.04; N -1.02 -3.32 9.09; Si 1.42 3.40 -9.02; Si 4.83 -5.09 -6.76; Ti 3.82 1.14 8.95; Si 3.70 -0.51 -9.07; N -3.78 -0.31 9.10; Ti 1.04 4.07 8.95; N 2.10 -3.33 9.10; N -3.55 2.59 8.91; Mo 3.67 2.07 -9.01; Si -3.12 3.41 -8.97; Si -0.83 4.70 -8.97; Ti 0.44 -4.71 9.02; Si 1.47 -4.42 -9.06; Ti 3.67 -1.82 9.35; Ti -1.99 4.06 9.22; Si 3.68 -3.13 -9.07; N -0.43 5.52 8.91; Ti -2.60 -4.84 9.00; Si -3.06 -4.45 -9.06; Mo -0.82 -5.71 -8.98; N 5.03 -3.32 8.88; Ti 3.53 -4.78 8.95; N 2.62 5.51 8.90; N -3.40 5.52 8.87; Ti -5.01 4.04 8.95; Mo 3.71 -5.71 -9.01; Mo 0.20 0.14 -11.29; Si -1.96 -1.20 -11.17; Si 0.28 -2.45 -11.17; Si -5.37 4.71 -9.02; Si -2.01 1.57 -11.24; Si 2.46 -1.08 -11.31; Si 0.25 2.78 -11.29; Si 2.54 1.48 -11.35; Mo -1.99 4.06 -11.04; Mo -1.89 -3.78 -11.29; Mo 2.53 4.06 -11.13; Mo -4.20 0.09 -11.38; Mo 2.51 -3.74 -11.38; Si -4.27 2.76 -11.30; Si 0.33 -5.21 -11.24; Si 0.30 5.35 -11.30; Si 4.89 -2.57 -11.31; Si -4.23 5.33 -11.29; Si 4.81 -5.13 -11.35"}, "run_times": ["relaxations with the learned potential PET-MAD, which propose the guest's sites, 3 runs (81 to 204 atoms): 62 to 733 s each on 16 vCPUs (AMD EPYC).", "r²SCAN relaxation, 15 runs (81 to 204 atoms): 51 to 1,350 s each on 8 vCPUs (AMD EPYC, AMD EPYC 9755, Intel Xeon, Intel Xeon 6975P-C, Intel Xeon Platinum 8488C).", "r²SCAN single point, with a search for lower electronic states, in the DFT code, 4 runs (81 atoms): 231 to 533 s each on 8 vCPUs (AMD EPYC, Intel Xeon).", "PBEsol stresses of the perfect crystal, for its lattice, in the DFT code (3 atoms): 20 s on 16 vCPUs (AMD EPYC).", "PBEsol single point, with a search for lower electronic states, in the DFT code, 4 runs (81 atoms): 141 to 196 s each on 8 vCPUs (AMD EPYC, Intel Xeon).", "RPBE stresses of the perfect crystal, for its lattice, in the DFT code (3 atoms): 19 s on 16 vCPUs (AMD EPYC).", "RPBE single point, with a search for lower electronic states, in the DFT code, 4 runs (81 atoms): 165 to 208 s each on 8 vCPUs (AMD EPYC, Intel Xeon).", "r²SCAN single point, with a search for lower electronic states, in the DFT code (204 atoms): 1,449 s on 16 vCPUs (AMD EPYC).", "r²SCAN single point, with a search for lower electronic states, in the DFT code, 11 runs (204 to 432 atoms): 53 to 104 s each on one H100.", "PBEsol single point, with a search for lower electronic states, in the DFT code, 5 runs (204 to 432 atoms): 22 to 45 s each on one H100.", "PBEsol single point, with a search for lower electronic states, in the DFT code, 2 runs (204 atoms): 29 to 38 s each on one H200.", "RPBE single point, with a search for lower electronic states, in the DFT code, 5 runs (204 to 432 atoms): 31 to 46 s each on one H100.", "RPBE single point, with a search for lower electronic states, in the DFT code, 2 runs (204 atoms): 25 to 37 s each on one H200.", "r²SCAN relaxation (204 atoms): 15 s on one H200.", "r²SCAN relaxation, 7 runs (204 to 432 atoms): 15 to 22 s each on one H100.", "r²SCAN single point, with a search for lower electronic states, in the DFT code (204 atoms): 80 s on one H200.", "rev-vdW-DF2 stresses of the perfect crystal, for its lattice, in the DFT code (3 atoms): 36 s on 16 vCPUs (Intel Xeon).", "rev-vdW-DF2 single point, with a search for lower electronic states, in the DFT code, 2 runs (81 atoms): 114 to 119 s each on 8 vCPUs (AMD EPYC).", "rev-vdW-DF2 single point, with a search for lower electronic states, in the DFT code, 2 runs (432 atoms): 28 to 34 s each on one H100."]}